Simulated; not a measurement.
{"material": "amorphous SiO₂/largely crystalline HfO₂ with an oxide layer of 75% Ac and 25% Gd", "family": "dipole layers between amorphous silica and largely crystalline hafnia", "design": {"dopant": "Gd", "codopant": "Ac", "share": 75}, "added_cations_1e14_per_cm2": {"Ac": 5.44, "Gd": 1.81}, "method": "Learned potentials made this structure. NEP89 quenched the two films, and PET-MAD relaxed them, and then, with every mass set to 25 u, melted the middle of the stack at 5000 K, held it at 3200 K for 4.5 ps, cooled it to 1400 K in 9 ps and then to 100 K, and relaxed it. r²SCAN in VASP at 420 eV (PAW, Γ point, dipole correction) then relaxed it for up to 12 steps, towards 0.12 eV/Å. Atoms tagged 0 stayed where the potentials put them, and those tagged 2 moved as one body. A threshold shift is the vacuum step of a blank, which is the same stack with a layer of HfO₂, less this stack's. The learned potential is poor for open 4f shells, so it melted Y in place of Gd, and only the DFT relaxation tells the two apart. There Gd is trivalent, with its 4f electrons held in the core, so their levels are left out of the gap. Our DFT code has no PAW file of Eu, Gd or Yb with 4f in the core, so VASP calculated these cells. The undoped ones are our DFT code's.", "check_against_measurements": "This method missed its check: for six elements, differences between mean shifts were 0.32 V off, where 0.25 was allowed and predicting no change gives 0.44. That supports a large change's direction, and not its size. The other quantities are unchecked. No measured shift was compared for Ac. Measured with Gd alone, in other stacks: about −0.35 V from a cap of unknown dose, though +0.11 V without the gate's silicon overlayer (Caraveo-Frescas et al., Applied Physics Letters, 2012).", "limits": "There is no silicon channel, gate metal or fixed charge, and the layer was put at the interface by hand. The potentials have no explicit long-range electrostatics. PET-MAD's energies favour large dipoles more than r²SCAN's do, so it probably exaggerates differences between layers. The slab's free faces can set its gap. The melt's height is fixed by an assumed volume for each oxide, which the added thickness mostly repeats.", "note": "This is one small glass. Its step scatters from glass to glass by 0.6 to 1.2 V, depending on the layer, so only the mean of many is a prediction. A state's shares are of its weight inside VASP's PAW spheres, and another division would give other shares.", "zero_of_the_shifts": "The blank only adds HfO₂ to HfO₂, which should shift nothing, yet its vacuum step lies 0.26 ± 0.05 V from that of the stack with no layer, for an unknown cause. So the zero of these shifts is unsure by about that much, and those from the blank were mostly more negative than the measured ones.", "threshold_shift_of_all_cells_V": {"mean": -0.62, "standard_error": 0.065, "cells": 128, "mean_from_the_stack_with_no_layer": -0.355}, "r2SCAN": {"vacuum_step_hafnia_less_silica_eV": -1.024, "slab_gap_eV": 3.866, "highest_filled_state_shares": {"O": 0.9, "Si": 0.0, "Hf": 0.03, "Ac": 0.05, "Gd": 0.01}, "lowest_empty_state_shares": {"O": 0.25, "Si": 0.0, "Hf": 0.74, "Ac": 0.0, "Gd": 0.0}, "threshold_shift_V": -0.653, "largest_force_left_eV_per_angstrom": 0.246, "dopants": {"Ac": {"effective_coordination_number": 6.26, "oxygen_bond_angstrom": 2.585, "share_of_its_oxygens_on_Si": 0.22, "share_of_its_oxygens_on_Hf": 0.78}, "Gd": {"effective_coordination_number": 5.42, "oxygen_bond_angstrom": 2.29, "share_of_its_oxygens_on_Si": 0.5, "share_of_its_oxygens_on_Hf": 0.6}}, "Si_O_Si_bridges": 44, "oxygens_on_one_Si": 8, "O_O_bonds": 0}, "structure_from_the_learned_potentials": {"cell_angstrom": [10.5, 10.5, 30.0], "elements": "O O O O Si O O Si Si Si O O Si O O O O Si Si O O O O O Si Si O Si O O O O O Si Si Si O Si Si Si Si O O O O O O Si O O O O O O O O O O Si Si Si O O Si O O Si O O O Si O O O Hf O O Hf O O O Hf O O Hf O Hf Hf O O O O Hf Hf Hf O O O Hf Hf O O O O O O O Hf Hf Hf Hf O O Hf Hf O O O O Hf O O Hf Hf O Hf O Hf O O O Hf O O O O O O Hf O O O O O O Ac Ac O Gd O O Ac O O Ac O O O Ac O O Gd O Ac", "tags": "01001011111001110110111010011010100000000111001001101010000100000110111021211212122221222112111221122222221111111222111112112112121212122222121111111111111111111111", "positions_angstrom": [[6.782, 2.084, 7.584], [9.264, 8.425, 10.771], [2.41, 1.189, 8.381], [6.141, 0.869, 5.344], [0.754, 6.179, 12.484], [6.708, 7.78, 6.613], [5.361, 6.94, 12.643], [10.445, 2.058, 11.007], [10.306, 5.042, 9.875], [6.751, 10.06, 13.166], [4.024, 4.246, 13.012], [4.824, 8.987, 5.465], [7.979, 6.825, 7.031], [5.158, 2.201, 12.09], [4.666, 6.175, 9.989], [0.847, 5.816, 10.879], [10.348, 5.186, 8.266], [2.374, 0.471, 9.83], [8.417, 7.268, 9.958], [9.706, 1.882, 7.986], [1.37, 1.283, 10.812], [5.863, 10.122, 11.827], [8.902, 5.75, 10.277], [5.014, 4.557, 7.781], [5.194, 0.892, 11.116], [10.426, 5.354, 6.651], [1.465, 5.712, 6.199], [0.57, 3.166, 13.727], [2.057, 9.42, 9.47], [2.702, 5.34, 8.476], [10.392, 3.472, 10.243], [10.083, 3.88, 6.094], [10.178, 2.342, 12.576], [9.359, 0.531, 8.821], [7.016, 2.098, 5.971], [4.957, 0.007, 6.072], [5.346, 5.989, 5.522], [6.513, 0.741, 8.441], [1.21, 9.049, 8.104], [5.143, 7.518, 6.132], [9.977, 2.309, 6.44], [6.92, 7.258, 10.566], [10.494, 9.716, 13.025], [1.935, 2.349, 13.867], [9.336, 6.486, 6.155], [7.905, 10.429, 8.46], [3.7, 0.434, 10.756], [2.366, 6.455, 7.349], [0.948, 1.643, 6.105], [7.322, 0.991, 13.564], [6.052, 1.294, 9.853], [7.331, 5.355, 7.22], [9.882, 7.056, 12.858], [8.602, 1.874, 5.631], [4.023, 3.698, 10.216], [1.222, 7.476, 7.895], [6.362, 3.542, 5.571], [3.753, 7.246, 6.995], [2.174, 0.802, 6.785], [5.763, 6.318, 11.205], [5.979, 4.816, 6.501], [10.334, 9.829, 8.38], [5.356, 10.391, 7.67], [4.13, 4.898, 9.097], [1.809, 9.721, 6.757], [2.011, 7.036, 12.964], [4.774, 3.762, 11.686], [3.577, 0.885, 5.965], [9.373, 1.01, 10.373], [6.111, 4.706, 11.494], [9.542, 8.604, 12.389], [8.545, 7.534, 8.35], [7.635, 5.504, 22.829], [1.555, 3.498, 17.579], [2.383, 6.623, 23.126], [2.239, 6.443, 21.069], [7.351, 3.736, 16.984], [9.385, 1.372, 23.127], [9.662, 4.849, 19.723], [7.633, 8.03, 22.637], [9.631, 9.003, 16.3], [4.133, 4.039, 24.226], [4.125, 2.783, 22.643], [5.883, 7.996, 24.589], [2.383, 1.374, 23.127], [4.992, 0.254, 18.297], [5.885, 6.622, 23.121], [4.132, 9.288, 24.224], [2.386, 5.189, 24.656], [2.12, 6.327, 18.651], [9.396, 0.254, 20.957], [0.63, 8.03, 22.64], [8.053, 9.187, 20.87], [5.235, 9.974, 16.339], [4.436, 10.404, 20.205], [5.886, 5.188, 24.65], [0.631, 2.78, 22.645], [6.161, 9.62, 20.818], [3.897, 6.714, 19.936], [5.884, 1.372, 23.126], [9.384, 2.744, 24.597], [2.381, 7.996, 24.595], [5.883, 10.436, 24.652], [2.384, 10.438, 24.653], [4.133, 0.257, 22.834], [7.633, 2.78, 22.642], [3.759, 4.364, 19.696], [8.417, 7.948, 17.426], [7.824, 5.483, 20.262], [0.466, 6.482, 19.935], [5.057, 3.746, 20.905], [4.648, 6.247, 18.082], [3.638, 8.642, 19.627], [0.633, 9.285, 24.224], [7.634, 9.284, 24.223], [9.384, 10.435, 24.654], [0.673, 8.48, 19.806], [5.74, 6.027, 20.956], [6.806, 3.797, 19.884], [0.943, 1.63, 17.358], [10.138, 6.864, 17.992], [7.634, 0.255, 22.836], [3.084, 4.84, 17.508], [6.214, 5.425, 17.042], [9.383, 7.993, 24.592], [0.84, 10.23, 20.581], [7.421, 6.315, 18.567], [7.635, 4.038, 24.222], [9.072, 7.103, 20.93], [9.382, 5.187, 24.651], [1.148, 0.394, 15.839], [0.634, 4.036, 24.229], [5.445, 1.73, 20.777], [5.882, 2.747, 24.594], [2.565, 0.657, 21.009], [0.634, 0.253, 22.834], [0.636, 5.502, 22.836], [2.382, 2.747, 24.599], [9.386, 6.621, 23.122], [4.125, 8.032, 22.64], [3.47, 9.056, 15.902], [4.133, 5.506, 22.835], [8.145, 9.276, 18.918], [1.282, 0.284, 18.71], [4.353, 0.987, 15.183], [7.247, 1.659, 18.546], [1.591, 8.43, 17.264], [0.681, 4.753, 13.313], [3.604, 6.093, 14.05], [5.568, 5.792, 15.176], [4.714, 3.882, 16.82], [9.2, 0.526, 15.082], [9.535, 1.856, 17.508], [5.863, 9.356, 14.307], [5.768, 2.726, 14.887], [2.489, 5.872, 15.946], [6.577, 8.374, 16.54], [6.863, 0.899, 16.323], [2.525, 0.086, 13.934], [10.167, 3.019, 15.076], [8.081, 6.281, 16.033], [6.874, 7.334, 14.473], [8.006, 8.926, 13.06], [9.656, 4.581, 16.959]]}, "structure_after_r2SCAN": {"cell_angstrom": [10.5, 10.5, 30.0], "elements": "O O O O Si O O Si Si Si O O Si O O O O Si Si O O O O O Si Si O Si O O O O O Si Si Si O Si Si Si Si O O O O O O Si O O O O O O O O O O Si Si Si O O Si O O Si O O O Si O O O Hf O O Hf O O O Hf O O Hf O Hf Hf O O O O Hf Hf Hf O O O Hf Hf O O O O O O O Hf Hf Hf Hf O O Hf Hf O O O O Hf O O Hf Hf O Hf O Hf O O O Hf O O O O O O Hf O O O O O O Ac Ac O Gd O O Ac O O Ac O O O Ac O O Gd O Ac", "tags": "01001011111001110110111010011010100000000111001001101010000100000110111021211212122221222112111221122222221111111222111112112112121212122222121111111111111111111111", "positions_angstrom": [[6.782, 2.084, 7.584], [9.414, 8.242, 10.698], [2.41, 1.189, 8.381], [6.141, 0.869, 5.344], [0.755, 5.961, 12.539], [6.708, 7.78, 6.613], [5.39, 6.909, 12.588], [10.415, 1.981, 11.013], [10.285, 4.947, 9.872], [6.806, 9.871, 13.052], [3.963, 4.302, 12.933], [4.824, 8.987, 5.465], [7.979, 6.825, 7.031], [5.17, 2.198, 12.069], [4.673, 6.193, 9.94], [0.82, 5.665, 10.913], [10.348, 5.186, 8.266], [2.378, 0.456, 9.817], [8.442, 7.175, 9.931], [9.706, 1.882, 7.986], [1.321, 1.206, 10.763], [5.763, 10.04, 11.825], [8.856, 5.632, 10.219], [5.014, 4.557, 7.781], [5.194, 0.872, 11.128], [10.426, 5.354, 6.651], [1.465, 5.712, 6.199], [0.756, 2.893, 13.682], [2.09, 9.401, 9.45], [2.702, 5.34, 8.476], [10.35, 3.378, 10.219], [10.083, 3.88, 6.094], [10.184, 2.207, 12.588], [9.359, 0.531, 8.821], [7.016, 2.098, 5.971], [4.957, 0.007, 6.072], [5.346, 5.989, 5.522], [6.513, 0.741, 8.441], [1.21, 9.049, 8.104], [5.143, 7.518, 6.132], [9.977, 2.309, 6.44], [6.952, 7.222, 10.533], [10.603, 9.487, 12.928], [2.104, 2.052, 13.609], [9.336, 6.486, 6.155], [7.905, 10.429, 8.46], [3.695, 0.452, 10.739], [2.366, 6.455, 7.349], [0.948, 1.643, 6.105], [7.361, 0.815, 13.43], [6.067, 1.256, 9.867], [7.331, 5.355, 7.22], [9.838, 6.836, 12.852], [8.602, 1.874, 5.631], [4.013, 3.686, 10.187], [1.222, 7.476, 7.895], [6.362, 3.542, 5.571], [3.753, 7.246, 6.995], [2.174, 0.802, 6.785], [5.771, 6.293, 11.159], [5.979, 4.816, 6.501], [10.334, 9.829, 8.38], [5.356, 10.391, 7.67], [4.13, 4.898, 9.097], [1.809, 9.721, 6.757], [1.956, 6.896, 13.016], [4.749, 3.764, 11.673], [3.577, 0.885, 5.965], [9.324, 0.958, 10.379], [6.108, 4.675, 11.412], [9.621, 8.399, 12.313], [8.545, 7.534, 8.35], [7.643, 4.92, 22.623], [1.637, 3.127, 17.453], [2.392, 6.039, 22.92], [2.263, 5.943, 20.901], [7.361, 3.368, 16.795], [9.394, 0.787, 22.921], [9.71, 4.442, 19.543], [7.641, 7.446, 22.431], [9.562, 8.582, 16.047], [4.142, 3.455, 24.02], [4.133, 2.198, 22.437], [5.892, 7.411, 24.383], [2.391, 0.79, 22.921], [5.006, -0.229, 18.111], [5.894, 6.037, 22.915], [4.141, 8.704, 24.018], [2.394, 4.605, 24.45], [2.175, 5.971, 18.536], [9.366, -0.144, 20.792], [0.639, 7.445, 22.434], [8.065, 8.724, 20.716], [5.284, 9.551, 16.148], [4.465, 9.954, 19.998], [5.895, 4.603, 24.444], [0.64, 2.196, 22.439], [6.18, 9.14, 20.626], [3.927, 6.308, 19.792], [5.893, 0.788, 22.92], [9.393, 2.16, 24.392], [2.389, 7.412, 24.389], [5.892, 9.852, 24.446], [2.393, 9.854, 24.448], [4.141, -0.327, 22.628], [7.641, 2.195, 22.436], [3.792, 3.91, 19.53], [8.448, 7.551, 17.275], [7.856, 5.022, 20.075], [0.498, 6.124, 19.785], [5.068, 3.274, 20.732], [4.712, 5.861, 17.978], [3.66, 8.211, 19.478], [0.642, 8.701, 24.019], [7.643, 8.7, 24.017], [9.393, 9.85, 24.448], [0.732, 8.128, 19.712], [5.77, 5.567, 20.802], [6.807, 3.357, 19.729], [1.012, 1.303, 17.066], [10.196, 6.538, 17.879], [7.643, -0.329, 22.63], [3.107, 4.495, 17.395], [6.258, 5.076, 16.871], [9.391, 7.409, 24.386], [0.819, 9.94, 20.27], [7.489, 5.893, 18.409], [7.644, 3.454, 24.016], [9.098, 6.631, 20.759], [9.391, 4.603, 24.446], [1.231, -0.065, 15.653], [0.643, 3.452, 24.023], [5.466, 1.249, 20.583], [5.891, 2.163, 24.388], [2.583, 0.198, 20.824], [0.643, -0.331, 22.628], [0.644, 4.918, 22.63], [2.391, 2.162, 24.393], [9.394, 6.036, 22.917], [4.134, 7.448, 22.434], [3.613, 8.422, 15.538], [4.141, 4.922, 22.629], [8.216, 8.839, 18.792], [1.322, -0.047, 18.443], [4.343, 0.537, 15.092], [7.318, 1.198, 18.396], [1.625, 8.023, 17.036], [0.698, 4.516, 13.34], [3.693, 6.162, 14.156], [5.742, 5.454, 14.986], [4.709, 3.609, 16.639], [9.231, 0.22, 14.944], [9.606, 1.429, 17.331], [6.069, 9.075, 14.23], [5.722, 2.383, 14.809], [2.451, 5.603, 15.907], [6.594, 7.904, 16.429], [6.883, 0.45, 16.192], [2.57, -0.34, 13.698], [10.521, 2.6, 15.112], [8.192, 5.903, 15.916], [7.095, 7.028, 14.321], [8.084, 8.797, 12.864], [9.708, 4.219, 16.881]]}, "run_times": ["melt and quench of 2 cells with the learned potential PET-MAD, 64 runs (164 atoms): 2,941 to 5,178 s each on 4 vCPUs (AMD EPYC, Intel Xeon).", "r²SCAN relaxation in VASP, 128 runs (164 atoms): 1,108 to 4,688 s each on 16 vCPUs (AMD EPYC, Intel Xeon).", "HSE06 single point in VASP, 4 runs (164 atoms): 1,620 to 2,258 s each on 16 vCPUs (AMD EPYC, Intel Xeon)."]}